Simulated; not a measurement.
{"formula": "Zn2SnSiAs4", "space_group": "I-42m", "property": "lattice thermal conductivity", "of": {"temperature_K": 300}, "method": {"name": "the phonons' Boltzmann equation with three-phonon, four-phonon and isotope scattering, and wave-like tunnelling between branches, on forces from r²SCAN", "program": "The DFT code, phono3py 4.13 and FourPhonon 1.3, with our own scripts for the force constants", "known_error": "In our test of r²SCAN near 300 K on 44 crystals that are bonded in three dimensions, it lay typically 13% above single crystals' measured values and 50% above polycrystals', and one in ten was off by a factor of 2."}, "notes": ["Sn and Si are ordered here on sites with like surroundings, over which a real sample may mix them at random. The conductivity is the ordered model's. Scattering by disorder is left out, so the disordered alloy's may be several times lower, above all where it mixes unlike masses.", "The conductivity is a mean over directions, for the perfect lattice as it is at 0 K, whether or not that survives to this temperature.", "The force constants were fitted to the forces in 140 randomly displaced supercells, with Born charges found by perturbation theory with r²SCAN.", "The strongest bonds set the cubic forces' share, which says little of a loosely held atom.", "The carriers' medians are weighted by the heat that each mode carries, and that of the free path needn't be the product of the other two. These medians follow whichever modes still carry the heat, so more scattering can raise them.", "Branches are counted from the lowest at each wavevector.", "The phonons' mesh has 1,210 wavevectors, and a listed mode's share of the heat is that of all its equivalent wavevectors together. The modes nearest Γ also stand for the longer waves that the mesh misses, so their shares, and those of the lowest frequencies, depend on the mesh.", "Tunnelling between branches is in the conductivity, and is left out of the shares of the heat and of the medians.", "The grains' walls are taken to scatter every phonon. The values by axis within one grain have the bulk crystal's tunnelling.", "Wavevectors q are in the reciprocal axes of the conventional cell.", "The values leave out spin–orbit coupling."], "caution": "The crystal's structure or ground state is in some doubt; see the notes after the results.", "structure": {"cell": {"a": 5.702, "c": 11.432}, "sites": [["Zn", "4d", 0, 0.5, 0.25], ["Sn", "2a", 0, 0, 0], ["Si", "2b", 0, 0, 0.5], ["As", "8i", 0.2297, 0.2297, 0.3697]], "relaxed_in": "r²SCAN", "starting_structure": "a calculated one from the Alexandria database"}, "values": {"conductivity_W_per_m_K": 17, "conductivity_by_axis_W_per_m_K": {"a": 18, "b": 18, "c": 15}, "isotopically_pure_conductivity_W_per_m_K": 18, "conductivity_in_100_nm_grains_W_per_m_K": 6.5, "conductivity_by_axis_within_one_100_nm_grain_W_per_m_K": {"a": 7.2, "b": 7.2, "c": 5.1}, "frequency_below_which_heat_is_carried_in_100_nm_grains_cm-1": {"50%": 65, "90%": 157}, "percent_of_heat_by_the_lowest_three_branches_in_100_nm_grains": 56, "lattice_thermal_diffusivity_mm2_per_s": 10, "isochoric_heat_capacity_MJ_per_m3_K": 1.65, "heat_carriers": {"median_free_path_nm": 220, "median_speed_km_per_s": 2.4, "median_lifetime_ps": 75, "percent_of_heat_capacity_that_carries_half_the_heat": 0.8}, "frequency_below_which_heat_is_carried_cm-1": {"50%": 44, "90%": 98}, "percent_of_heat_by_frequency_cm-1": {"0 to 20": 14, "20 to 40": 32, "40 to 60": 26, "60 to 80": 11, "80 to 100": 8, "100 to 120": 3, "120 to 140": 2, "140 to 160": 1, "over 160": 4}, "percent_of_heat_by_branch": {"1": 30, "2": 24, "3": 25, "4": 2, "5": 2, "6": 4, "7 to 24": 12}, "modes_that_carry_the_most_heat": [{"branch": 3, "at": "q = (1/11, 0, 0)", "equivalent_wavevectors": 4, "frequency_cm-1": 24, "speed_km_per_s": 4.5, "lifetime_ps": 380, "percent_of_heat": 6.0}, {"branch": 1, "at": "q = (1/11, 0, 1/5)", "equivalent_wavevectors": 8, "frequency_cm-1": 18, "speed_km_per_s": 2.2, "lifetime_ps": 480, "percent_of_heat": 3.4}, {"branch": 3, "at": "q = (1/11, 0, 1/5)", "equivalent_wavevectors": 8, "frequency_cm-1": 39, "speed_km_per_s": 4.7, "lifetime_ps": 100, "percent_of_heat": 3.1}, {"branch": 1, "at": "q = (1/11, 0, 0)", "equivalent_wavevectors": 4, "frequency_cm-1": 16, "speed_km_per_s": 3.0, "lifetime_ps": 430, "percent_of_heat": 3.1}, {"branch": 2, "at": "q = (1/11, 0, 0)", "equivalent_wavevectors": 4, "frequency_cm-1": 17, "speed_km_per_s": 3.1, "lifetime_ps": 380, "percent_of_heat": 2.7}, {"branch": 3, "at": "q = (0, 0, 1/5)", "equivalent_wavevectors": 2, "frequency_cm-1": 26, "speed_km_per_s": 4.5, "lifetime_ps": 260, "percent_of_heat": 2.3}, {"branch": 3, "at": "q = (1/11, 1/11, 0)", "equivalent_wavevectors": 4, "frequency_cm-1": 37, "speed_km_per_s": 4.8, "lifetime_ps": 140, "percent_of_heat": 2.1}, {"branch": 3, "at": "q = (1/11, 1/11, 1/5)", "equivalent_wavevectors": 8, "frequency_cm-1": 49, "speed_km_per_s": 4.9, "lifetime_ps": 68, "percent_of_heat": 2.0}], "heat_capacity_weighted_anharmonic_linewidth_percent_of_frequency": 0.61, "cubic_forces_at_classical_thermal_displacements_percent_of_harmonic": 17, "four_phonon_percent_of_heat_carrying_phonons_scattering": 10, "tunnelling_percent_of_conductivity": 1}, "ground_state": {"method": "r²SCAN", "program": "dft", "energy_above_hull_meV_per_atom": 15, "magnetic_order": "none"}, "notes_on_the_results": {"notes": ["The conductivity would be 11% higher without four-phonon scattering, and 1% lower in the relaxation-time approximation.", "Our own correction for the longest sound waves, which phono3py's mesh samples poorly, gives 13% of the conductivity.", "By the fitted force constants, the lowest optical mode at Γ is 72 cm⁻¹, moving the atoms mostly perpendicular to c, with 41% of its kinetic energy on As, 29% on Zn and 28% on Sn; and the lowest mode of the waves that double the cell, at q = (1/2, 1/2, 0), is 54 cm⁻¹, moving the atoms mostly perpendicular to c, with 53% of its kinetic energy on Zn and 47% on As.", "A separate calculation of its harmonic spectrum, by frozen waves, found no imaginary mode at its own wavevectors.", "The remaining notes are on the crystal's structure and ground state.", "In r²SCAN, a gap as narrow as this crystal's is often half the real one, or less."]}, "run_times": {"this_property": ["Drawing of randomly displaced supercells: 1 s on 4 vCPUs (AMD EPYC).", "r²SCAN single point, 144 runs: from 12 s (24 atoms, 32 k-points) to 88 s (40 atoms, 60 k-points) on 16 vCPUs (AMD EPYC), summing to 57 min.", "r²SCAN DFPT permittivity and Born charges with their ground state (8 atoms, 200 k-points, further k-points of its own for the field's response): 79 s on 16 vCPUs (AMD EPYC).", "phono3py and FourPhonon, phonon Boltzmann transport with three-phonon scattering and randomly sampled four-phonon processes, after a fit of force constants to given forces (8 atoms, 1,210 three-phonon q-points): 2.7 min on 16 vCPUs (Intel Xeon).", "Together these used 16 vCPU-hours."]}}